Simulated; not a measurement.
{"formula": "Ca7IrN6", "space_group": "Ibam", "property": "a calculation that gave no result", "of": {"calculation": "the phonons' Boltzmann equation", "settings": {"functional": "r2SCAN", "temperature": 300, "grain": 100}}, "method": {"name": "the phonons' Boltzmann equation, for the crystal as relaxed in r²SCAN", "program": "dft"}, "notes": ["The remaining notes are on the crystal's structure and ground state.", "With spin–orbit coupling a gap in r²SCAN is usually too narrow, so it needn't be nearer the real one than the gap without.", "The magnetic orders were compared without spin–orbit coupling, which is strong on Ir, and can change which is lowest.", "r²SCAN can choose the wrong magnetic order, or give one to a crystal that really has none."], "caution": "The crystal's structure or ground state is in some doubt; see the notes after the results.", "structure": {"cell": {"a": 6.366, "b": 11.666, "c": 12.074}, "sites": [["Ca", "4a", 0, 0, 0.25], ["Ca", "8j", 0.2238, 0.0461, 0], ["Ca", "16k", 0.127, 0.2799, 0.1307], ["Ir", "4b", 0.5, 0, 0.25], ["N", "8j", 0.1074, 0.8502, 0], ["N", "16k", 0.203, 0.3828, 0.3032]], "relaxed_in": "r²SCAN", "starting_structure": "a calculated one from the Materials Project"}, "ground_state": {"method": "r²SCAN", "program": "dft", "energy_above_hull_meV_per_atom": 86, "magnetic_order": "antiferromagnetic"}, "notes_on_the_results": {"notes": ["The conductivity isn't settled, since in 3 of the 13 pairs of displaced supercells the electrons settled with other magnetic moments than the crystal's at rest.", "The remaining notes are on the crystal's structure and ground state.", "In its magnetic order, a distortion shifts atoms by up to 0.01 Å, which is averaged out in the structure that is given.", "The ground state's band edges weren't searched for again with spin–orbit coupling, so its gap with that may be too wide.", "Without a U, the gap in r²SCAN of a compound with moments on an open d shell can be several times too narrow."]}, "run_times": {"this_calculation": ["Drawing of randomly displaced supercells: 3 s on 4 vCPUs (AMD EPYC).", "r²SCAN single point, 28 runs (spin-polarised): from 3.4 min (168 atoms, 6 k-points) to 18 min (280 atoms, 2×2×2 k-mesh) on 16 vCPUs, summing to 4.8 h.", "r²SCAN single point, 2 runs (280 atoms, 12 k-points, spin-polarised): 7.6 to 13 min each on 32 vCPUs.", "Together these used 88 vCPU-hours."]}}